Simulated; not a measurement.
{"formula": "ScAl", "space_group": "Pm-3m", "property": "the formation energy and the cohesive energy", "method": {"name": "the RPA on formation and cohesion, starting from the crystal as relaxed in r²SCAN", "program": "VASP 6.6.1", "as_run": ["VASP calculated the energy by the RPA, with exact exchange, on r²SCAN's orbitals, for the structure that r²SCAN relaxed, and moved no atom."], "by_quantity": ["formation energy, cohesive energy: RPA"], "in_general": "Exact exchange plus correlation in the random-phase approximation (RPA), on r²SCAN's orbitals, for the relaxed crystal, its elements and most free atoms, without vibrations. It takes metals and magnets. In our tests it missed 41 measured formation enthalpies by 0.05 eV per atom on average, and r²SCAN by 0.07. Twelve light insulators' cohesive energies were 0.1 to 0.4 eV per atom below the measurements in Goldzak et al. (2022). VASP gives the exchange and correlation energies. In a second check, our DFT code repeats them for the crystal and most elements, but no free atom. Our own scripts combine and extrapolate runs with several cutoffs, k-meshes, boxes and frozen cores.", "caveats": ["The error is judged from the changes with the k-mesh and from tests against a second program. The cohesive energy's error also has an allowance for the free atoms, which is largest, and partly a guess, for an open d shell. Both errors leave out the RPA's own error.", "The RPA's orbitals, r²SCAN's and not PBEsol's, were chosen here partly because they matched measured energies and volumes slightly better, in tests that may have included this crystal."]}, "notes": ["VASP calculated the energy by the RPA, with exact exchange, on r²SCAN's orbitals, for the structure that r²SCAN relaxed, and moved no atom.", "The exact exchange has a correction for the frozen outer core of Al, from separate runs with and without those shells in the valence.", "The error is judged from the changes with the k-mesh and from tests against a second program. The cohesive energy's error also has an allowance for the free atoms, which is largest, and partly a guess, for an open d shell. Both errors leave out the RPA's own error. Between two forms of one formula the elements cancel, which usually leaves an error of 0.01 to 0.025 eV per atom. The calculations went as far as 216 k-points for ScAl, with reduced cutoffs on the finest mesh."], "structure": {"cell": {"a": 3.37}, "sites": [["Sc", "1a", 0, 0, 0], ["Al", "1b", 0.5, 0.5, 0.5]], "relaxed_in": "r²SCAN", "starting_structure": "a calculated one from the Materials Project"}, "values": {"formation_energy_by_the_RPA_in_eV_per_atom": -0.46, "cohesive_energy_by_the_RPA_in_eV_per_atom": 4.04}, "notes_on_the_results": {"notes": ["Formation energy by the RPA: −0.46 ± 0.03 eV per atom, from hcp Sc (space group P6_3/mmc) and fcc Al (space group Fm-3m), whose energies were found beforehand. Solid Sc and Al are as r²SCAN+rVV10 relaxed them.", "r²SCAN itself gives a formation energy of −0.472 eV per atom. From the RPA's forms of the elements, without the false moments that it gives metallic Sc, it would give about −0.49.", "Cohesive energy by the RPA: 4.04 ± 0.14 eV per atom, from free atoms, without zero-point motion. For comparison, it gives 3.9 ± 0.3 for hcp Sc and 3.22 for fcc Al, in eV per atom.", "r²SCAN itself gives a cohesive energy of 4.28 eV per atom. On the same structure as the RPA, exact exchange alone gives 1.4 eV per atom."], "on_the_method": {"uncertainty_of_the_calculation": {"formation energy": "0.03 eV per atom", "cohesive energy": "0.14 eV per atom"}}}, "run_times": {"this_calculation": ["Choice of k-meshes: 1 s on 4 vCPUs (AMD EPYC).", "VASP, r²SCAN ground state (2 atoms, 18×18×18 k-mesh): 38 s on 16 vCPUs (AMD EPYC).", "VASP, RPA@r²SCAN total energy with its ground state (2 atoms, 4×4×4 k-mesh, 460 eV cutoff, all bands, 307 eV response cutoff): 3.0 min on 16 vCPUs (AMD EPYC).", "VASP, EXX@r²SCAN energy with its ground state, 2 runs (2 atoms, 4×4×4 k-mesh): 15 to 30 s each on 16 vCPUs.", "VASP, RPA@r²SCAN total energy at reduced cutoffs with its ground state, 3 runs (2 atoms, 380 eV cutoff, bands to 195 eV, 133 eV response cutoff): from 41 s (4×4×4 k-mesh) to 2.8 min (6×6×6 k-mesh) on 16 vCPUs, summing to 4.5 min.", "Together these used 2.4 vCPU-hours."]}}